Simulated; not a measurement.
{"formula": "Sr2LaIn2Sb4", "space_group": "C2/m", "property": "orbital make-up of the electronic states", "method": {"name": "r²SCAN+rVV10, with Löwdin's projections of the states", "program": "our DFT code", "known_error": "In our tests on 61 crystals, our DFT code and VASP agreed within 0.05 eV on a centre and 1 point on a share nine times in ten, but another choice of orbitals often changes a share by 10 to 60% of itself, and typically moves a centre by 0.1 eV, or by 0.3 for an early metal's d and 0.7 for a metal's p."}, "notes": ["Our DFT code projects the states on free atoms' orbitals, made orthogonal by Löwdin's method, and our own script averages over energy, so counts and shares are approximate.", "A shell's centre is the mean energy of the middle 80% of its filled states, over all its element's atoms, and its marks are the means around their 10% and 90% points. Its count includes its share of the bonds, so a formally empty shell has one too.", "Energies are from the Fermi level, and states are counted down to −12 eV, or −17 for La 5d, In 5s, In 5p, Sb 5s and Sb 5p. A shell may have gaps between its marks, so its centre is a mean and needn't be a level. Weight in a distant band can pull a mark far out, and the centre too.", "Densities of states are of both spins, and are converged to about 5%, except beside narrow peaks and in dips. Those at the Fermi level are averaged over about 0.1 eV, so beside a steep edge they take in its tail.", "The rest of the states lies in shells that aren't named, such as most elements' outer s, or in no orbital, as between the atoms. Most metals' empty p shells aren't projected on, so their neighbours' counts and shares take in part of that weight.", "The empty d shell of Sr is projected on for the shares, and not for the counts.", "The d shells of Sr and La are wide enough to take in part of the neighbours' states, so their weight in the filled states and at the Fermi level can be too high.", "The f shell of La is empty in the free atom, so its count is mixed in from other states, and its weight in the filled states and at the Fermi level depends much on the projection.", "These states are calculated without spin–orbit coupling, which would split In 5p and Sb 5p."], "structure": {"cell": {"a": 16.503, "b": 4.697, "c": 7.944, "beta": 107.66}, "sites": [["Sr", "4i", 0.1281, 0, 0.5656], ["La", "2a", 0, 0, 0], ["In", "4i", 0.3314, 0, 0.0002], ["Sb", "4i", 0.2134, 0, 0.2236], ["Sb", "4i", 0.5112, 0, 0.7185]], "relaxed_in": "r²SCAN+rVV10", "starting_structure": "a calculated one from the Alexandria database"}, "values": {"filled_shells": {"La 5d": {"electrons_per_atom": 2.1, "centre_eV": null, "lower_mark_eV": null, "upper_mark_eV": -0.8}, "La 4f": {"electrons_per_atom": 0.2, "centre_eV": -1.73, "lower_mark_eV": -4.5, "upper_mark_eV": -0.4}, "In 5s": {"electrons_per_atom": 1.2, "centre_eV": -6.14, "lower_mark_eV": -10.7, "upper_mark_eV": -1.2}, "In 5p": {"electrons_per_atom": 1.8, "centre_eV": null, "lower_mark_eV": null, "upper_mark_eV": -1.9}, "Sb 5s": {"electrons_per_atom": 1.6, "centre_eV": -9.59, "lower_mark_eV": -10.8, "upper_mark_eV": -5.6}, "Sb 5p": {"electrons_per_atom": 3.9, "centre_eV": -2.86, "lower_mark_eV": -5.2, "upper_mark_eV": -1.3}}, "states_at_the_fermi_level_per_eV_per_atom": 0.48, "mean_states_per_eV_per_atom_in_ranges_from_the_fermi_level": {"−1.5 to 0 eV": 0.25, "−0.3 to 0 eV": 0.25, "0 to 0.3 eV": 0.55, "0 to 1.5 eV": 0.85}, "shares_at_the_fermi_level_percent": {"Sb 5p": 23, "La 5d": 23, "Sr 4d": 18, "In 5s": 14, "In 5p": 9, "La 4f": 3, "Sb 5s": 1, "the rest": 9}, "states_at_the_fermi_level_per_eV_per_atom_of_its_element": {"Sr 4d": 0.4, "La 5d": 0.98, "La 4f": 0.11, "In 5s": 0.3, "In 5p": 0.2, "Sb 5s": 0.014, "Sb 5p": 0.25}}, "ground_state": {"method": "r²SCAN+rVV10", "program": "our DFT code", "energy_above_hull_meV_per_atom": 106, "magnetic_order": "none"}, "notes_on_the_results": {"notes": ["Part of La 5d lies far down, among the s bands, which pull its lower mark down to −8.3 eV, and can pull its centre too, which comes out at −2.99 eV, so neither is given as a value.", "Part of In 5p lies far down, among the s bands, which pull its lower mark down to −10.1 eV, and can pull its centre too, which comes out at −4.76 eV, so neither is given as a value.", "Within 1.5 eV of the Fermi level the density of states, per eV and atom and averaged over about 0.1 eV, is highest (2.23) at the upper end of that range. Within 1.5 eV of the Fermi level it is lowest (0.11) at −0.35 eV."]}, "run_times": {"this_property": ["Our DFT code, r²SCAN+rVV10 single point with density of states, 2 runs (9 atoms, 320 k-points, 2,025-point k-mesh for the density of states): 62 s each on 16 vCPUs (AMD EPYC).", "Of these, the runs added for the analysis of the shells (methods run: r²SCAN+rVV10) used 17 vCPU-minutes.", "Of these, the runs added for the analysis of the Fermi level (methods run: r²SCAN+rVV10) used 17 vCPU-minutes.", "A calculation may also rest on runs that weren't added for it."]}}